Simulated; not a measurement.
{"film": "amorphous In–Ga–Zn oxide (In:Ga:Zn = 2:1:3)", "defect": "one added H", "method": "Plane-wave PAW DFT in VASP 6.6.1, with the potentials In_d, Ga_d_GW, Zn, O and H, at 450 eV, in a periodic amorphous cell of about 72 metal atoms, made self-consistent at the one k-point (¼, ¼, ¼). Each run begins with a rough one in PBEsol, which in a charged cell gives a BRMIX warning, as it starts from neutral atoms. Every run is a single point at a structure that r²SCAN relaxed in our DFT code, in a cell that a learned potential had quenched. A defect's structure is a minimum from a search about one site. It needn't be the lowest there, nor its charge the stable one. The cell has one defect for about 100 O, and a uniform background cancels any charge. Its O are matched to the perfect film's by the least movement, which also names any vacant site, and a distance from the defect is from the nearest of that site and its H. The O K edge is the absorption of X-rays by one O's 1s electron, in the dipole approximation, as the mean of three polarisations. The cell is made self-consistent, without spin, with a whole 1s electron or half of one taken from that O and from the cell, in the meta-GGA r²SCAN or LAK. With that density held, the empty levels are found at four special k-points. A line's energy is its level, plus the cost in total energy of the whole hole in the same functional, plus one constant for each method, which puts crystalline ZnO's highest peak at 537.6 eV, the median of seven published spectra, which span 1.1 eV. Lines are Gaussians, 1 eV wide at half height, and there are no vibrations or excitations of a second electron. Everything is for 528 to 548 eV. The edge is where the cross-section first reaches 0.25 Mb, the mean energy is weighted by it, and a peak is a maximum that stands out by 3% of the highest. An initial-state shift is the depth of r²SCAN's 1s level with no hole, less the mean in the perfect cell. For that, the levels of the half of the atoms that lie furthest from the defect are aligned with the perfect cell's. The O is the hydroxyl's, or at a vacancy the one within 4 Å whose level the vacancy changes most, up or down. It's compared with the O at the same site of the perfect film. A film's spectrum would be the mean over all its O. The initial-state shifts aren't corrected for the charged defect's periodic images or background. In, Ga and Zn count as bonded to O within 2.65, 2.35 and 2.5 Å, and to H within 2.45, 2.2 and 2.25, and H to O within 1.3.", "film's_making": "The film is modelled by 7 cubic, periodic and stoichiometric cells of 162 atoms, with no surface and no hydrogen of their own. A learned potential cooled each from a melt, at 10 K/ps from 1,900 to 700 K, at no pressure. 3 more of this film's cells were dropped for beginning to crystallise. r²SCAN relaxed the cells to zero pressure, though a cube keeps a shear stress of about 1 GPa, and aged them: it put a vacancy (neutral, and +2) or a proton at each O, or a hydride beside each metal atom, relaxed, undid that and relaxed again, and kept any form that was over 0.04 eV lower with no O–O or metal–metal bond. A wider search can still find lower ones. A sputtered or ALD film isn't made so, and its structure may differ.", "known_errors": "At three sites in r²SCAN with a whole hole, a 3×3×3 mesh in place of the four k-points changed the cross-section by 1% on average, and moved the edge and peaks by at most 0.1 eV, though a faint peak can come or go. No larger cell was tried, and no second code has repeated a spectrum.", "lab_check": "Six measured peaks of crystalline β-Ga₂O₃, In₂O₃ and Mg(OH)₂ were compared with our nearest ones. On the scale that we had fixed beforehand, from the highest peaks of ZnO and MgO, r²SCAN's with a whole hole were 1.0 eV off on average, or 30% of the peaks' spacing, which misses our bar of 15%. That matched different peaks of MgO, so after seeing the spectra we set the scale here on ZnO alone. On it the miss is 0.5 eV (15%) with a whole hole in either functional, which is no fresh test. Half a hole does as well on the oxides, but gives no separate first peak in the hydroxide. The heights weren't checked, and we found no measured spectrum of a film like these or of a defect.", "series": "O K edges: added H atoms in amorphous In–Ga–Zn oxide (In:Ga:Zn = 2:1:3)", "cell": {"name": "cell 1, site 117", "atoms_with_no_defect": "In24 Ga12 Zn36 O90", "side_Å": 12.56, "film's_density_g/cm³": 6.06}, "charge": "+1", "hydrogen_is": "a hydroxyl", "atoms_within_4_Å_of_the_defect_or_described_below,_by_their_numbers_in_this_cell,_xyz_in_Å": "H 162: 0.00 0.00 0.00; O 119: 0.40 0.88 0.20; O 106: -1.46 -0.55 -1.06; In 18: -1.22 1.52 -1.29; O 78: -0.66 -1.10 1.98; Zn 58: 2.40 0.44 0.48; In 1: 0.00 0.90 2.40; O 116: 2.19 -1.79 0.29; Zn 55: -2.97 -0.64 0.16; In 13: 0.58 -2.70 1.45; In 7: -0.92 -2.11 -2.29; O 117: 0.09 1.50 -2.94; O 84: -0.79 -3.20 -0.45; O 125: -3.07 1.33 0.06; O 132: 2.19 0.44 2.52; O 154: 3.09 0.75 -1.39; Zn 48: 1.85 1.84 -2.31; O 115: 0.91 -1.50 -3.04; Zn 62: 2.09 -2.30 -1.68; O 139: -1.99 1.64 2.61; O 91: -0.70 3.55 -0.98; O 99: 0.67 2.94 2.36; Zn 46: 0.40 3.80 0.72", "O": "atom 119", "is": "a hydroxyl's O", "neighbours_(and_how_many_O_each_metal_has)": "Zn at 2.07 Å (5 O), In at 2.23 Å (6 O), In at 2.30 Å (6 O); H at 0.986 Å", "from_the_defect_Å": 0.99, "in_the_perfect_film": "Zn at 2.01 Å (4 O), Zn at 2.09 Å (5 O), In at 2.16 Å (6 O), In at 2.30 Å (6 O)", "moved_from_there_Å": 0.79, "initial-state_shift_in_r²SCAN_eV": 0.4, "of_which_the_change_from_the_perfect_film_eV": 0.64, "absorption_in_the_perfect_film": {"cross-section_in_Mb_at_every_0.5_eV_from_528_eV": {"r²SCAN, whole hole": "0.00 0.00 0.00 0.00 0.01 0.03 0.08 0.17 0.31 0.52 0.79 1.17 1.44 1.29 0.92 0.59 0.45 0.49 0.63 0.73 0.71 0.70 0.69 0.67 0.59 0.48 0.42 0.37 0.32 0.29 0.30 0.29 0.28 0.27 0.26 0.25 0.26 0.27 0.28 0.30 0.33", "r²SCAN, half a hole": "0.00 0.00 0.00 0.01 0.03 0.07 0.13 0.22 0.33 0.46 0.72 1.19 1.54 1.46 1.06 0.70 0.60 0.68 0.81 0.81 0.83 0.89 0.92 0.91 0.78 0.67 0.56 0.46 0.39 0.37 0.37 0.34 0.32 0.32 0.29 0.29 0.30 0.30 0.32 0.34 0.37", "LAK, whole hole": "0.00 0.00 0.00 0.00 0.01 0.03 0.08 0.18 0.33 0.55 0.82 1.19 1.44 1.26 0.86 0.55 0.43 0.47 0.60 0.69 0.67 0.66 0.65 0.63 0.57 0.47 0.41 0.37 0.31 0.29 0.29 0.29 0.28 0.27 0.26 0.24 0.25 0.27 0.28 0.30 0.33"}, "peaks_in_eV_(and_Mb)": {"r²SCAN, whole hole": "534.0 (1.44), 537.6 (0.73)", "r²SCAN, half a hole": "534.1 (1.56), 539.2 (0.93)", "LAK, whole hole": "534.0 (1.44), 537.5 (0.69)"}, "edge_eV": {"r²SCAN, whole hole": 531.81, "r²SCAN, half a hole": 531.64, "LAK, whole hole": 531.76}, "mean_energy_eV": {"r²SCAN, whole hole": 537.91, "r²SCAN, half a hole": 538.05, "LAK, whole hole": 537.87}}, "absorption_with_the_defect": {"cross-section_in_Mb_at_every_0.5_eV_from_528_eV": {"r²SCAN, whole hole": "0.00 0.00 0.00 0.00 0.00 0.00 0.00 0.00 0.02 0.05 0.10 0.19 0.32 0.49 0.75 1.10 1.37 1.44 1.12 0.79 0.84 1.05 1.14 1.12 1.04 0.94 0.78 0.63 0.53 0.43 0.36 0.32 0.26 0.22 0.20 0.18 0.18 0.21 0.23 0.26 0.29", "r²SCAN, half a hole": "0.00 0.00 0.00 0.00 0.00 0.00 0.01 0.02 0.04 0.08 0.13 0.21 0.30 0.42 0.62 0.84 0.95 0.93 0.85 0.82 0.91 1.07 1.20 1.29 1.39 1.40 1.30 1.10 0.89 0.71 0.59 0.46 0.36 0.29 0.24 0.22 0.25 0.27 0.29 0.32 0.32", "LAK, whole hole": "0.00 0.00 0.00 0.00 0.00 0.00 0.00 0.00 0.01 0.04 0.09 0.17 0.29 0.46 0.72 1.12 1.45 1.50 1.15 0.76 0.77 0.97 1.08 1.07 1.00 0.91 0.76 0.63 0.53 0.45 0.38 0.34 0.28 0.23 0.20 0.18 0.17 0.20 0.23 0.24 0.28"}, "peaks_in_eV_(and_Mb)": {"r²SCAN, whole hole": "536.4 (1.45), 539.1 (1.15)", "r²SCAN, half a hole": "536.1 (0.95), 540.3 (1.41)", "LAK, whole hole": "536.3 (1.53), 539.2 (1.08)"}, "edge_eV": {"r²SCAN, whole hole": 533.75, "r²SCAN, half a hole": 533.74, "LAK, whole hole": 533.84}, "mean_energy_eV": {"r²SCAN, whole hole": 539.0, "r²SCAN, half a hole": 539.69, "LAK, whole hole": 539.01}}, "change_from_the_perfect_film_eV": {"edge": {"r²SCAN, whole hole": 1.94, "r²SCAN, half a hole": 2.1, "LAK, whole hole": 2.07}, "mean energy": {"r²SCAN, whole hole": 1.09, "r²SCAN, half a hole": 1.64, "LAK, whole hole": 1.14}}, "run_times": ["r²SCAN ground state, with core levels and field gradients, in VASP, 2 runs (162 to 163 atoms): 579 to 709 s each on 16 vCPUs (AMD EPYC, Intel Xeon).", "r²SCAN single point with a core hole, and its absorption at that density, in VASP, 2 runs (162 to 163 atoms): 1,538 to 2,031 s each on 16 vCPUs (AMD EPYC, Intel Xeon).", "r²SCAN single point with half a core hole, and its absorption at that density, in VASP, 2 runs (162 to 163 atoms): 1,974 to 2,125 s each on 16 vCPUs (AMD EPYC, Intel Xeon).", "LAK single point with a core hole, and its absorption at that density, in VASP, 2 runs (162 to 163 atoms): 1,795 to 2,116 s each on 16 vCPUs (Intel Xeon).", "LAK ground state, with core levels and field gradients, in VASP, 2 runs (162 to 163 atoms): 606 to 675 s each on 16 vCPUs (AMD EPYC)."]}